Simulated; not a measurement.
{"formula": "Rb2Ni(H2P2O7)2·2H2O", "space_group": "P-1", "property": "effective masses", "method": {"name": "r²SCAN+U without spin–orbit coupling or phonons, as the bare bands' conductivity masses, averaged over each edge's carriers at 300 K", "program": "The DFT code and BoltzTraP2 26.3.1"}, "notes": ["A carrier's mass is the harmonic mean over directions.", "The distance to the next band is the least at one k-point, among the states within 0.1 eV of the edge.", "A density-of-states mass is that of one band with both spins which would hold as many carriers.", "The moments are held in their order, which a real crystal may have lost at 300 K. Another order, even of nearly the same energy, can halve or double a heavy mass.", "Values are capped at 50 mₑ. A heavier mass is only rough, and the interpolation's noise can make it far too light.", "These masses can depend strongly on the U, and with the same U two codes differed by a quarter in one of our tests. Real carriers in such a crystal may hop as small polarons, which are left out.", "Coordinates of k are in the reciprocal axes of the conventional cell.", "The remaining notes are on the crystal's structure and ground state.", "In our tests on oxides of divalent Mn or Ni, the gap in r²SCAN with a U was mostly too narrow, by up to 1.8 eV.", "r²SCAN+U can choose the wrong magnetic order, or give one to a crystal that really has none."], "caution": "Some of these results are doubtful; see the notes after them.", "values": {"electron_mass_mₑ": 36, "electron_masses_by_direction_mₑ": {"at 4° from a": 19, "at 24° from the normal to the ab plane": 43, "at 17° from the normal to the ac plane": "over 50"}, "electron_density_of_states_mass_mₑ": 10, "effective_density_of_conduction_states_at_300_K_per_cm3": 8e+20, "conduction_bottom_at": "zone-boundary point k = (0.5, 0.5, 0)", "distance_to_the_next_conduction_band_of_its_spin_eV": 0.01, "distance_to_the_conduction_bottom_of_the_other_spin_eV": 0.62, "hole_mass_mₑ": 12, "hole_masses_by_direction_mₑ": {"at 16° from [011]": 7.2, "at 19° from [01−1]": 9.3, "at 5° from the normal to the bc plane": "over 50"}, "hole_density_of_states_mass_mₑ": 11, "effective_density_of_valence_states_at_300_K_per_cm3": 9e+20, "valence_top_at": "zone-boundary point k = (0.5, 0, 0)", "distance_to_the_next_valence_band_of_its_spin_eV": 0.01, "distance_to_the_valence_top_of_the_other_spin_eV": 0.0}, "structure": {"cell": {"a": 6.935, "b": 7.334, "c": 7.705, "alpha": 81.6, "beta": 70.6, "gamma": 85.56}, "sites": [["Rb", "2i", 0.4041, 0.7805, 0.2071], ["Ni", "1a", 0, 0, 0], ["H", "2i", 0.1159, 0.3198, 0.7957], ["H", "2i", 0.1184, 0.1838, 0.6535], ["H", "2i", 0.2363, 0.466, 0.0452], ["H", "2i", 0.4202, 0.233, 0.4196], ["P", "2i", 0.1517, 0.2326, 0.2604], ["P", "2i", 0.2635, 0.6974, 0.7443], ["O", "2i", 0.0513, 0.2115, 0.7808], ["O", "2i", 0.0899, 0.7332, 0.6444], ["O", "2i", 0.1878, 0.1151, 0.1075], ["O", "2i", 0.2301, 0.155, 0.4166], ["O", "2i", 0.2447, 0.4267, 0.1758], ["O", "2i", 0.2379, 0.504, 0.8464], ["O", "2i", 0.2548, 0.8481, 0.8595], ["O", "2i", 0.4566, 0.7088, 0.5675]], "relaxed_in": "r²SCAN+U (U = 2.4 eV on Ni)", "starting_structure": "a calculated one from the Materials Project"}, "ground_state": {"method": "r²SCAN+U", "program": "dft", "energy_above_hull_meV_per_atom": 0, "magnetic_order": "ferromagnetic", "kind_of_order_is_decided_in_this_method": false}, "notes_on_the_results": {"notes": ["Electrons, whose edge lies at the zone-boundary point k = (0.5, 0.5, 0): 19.1 mₑ at 4° from a, 43.3 at 24° from the normal to the ab plane and 130 at 17° from the normal to the ac plane, with a harmonic mean of 36.1. Their density-of-states mass, that of one band with both spins which would hold as many carriers as all their valleys do, is 10.1 mₑ. At the edge's own wavevector, the next band of its spin lies 0.15 eV higher. Among the states within 0.1 eV of the edge, that vertical distance falls to about 0.01 eV. The other spin's edge lies about 0.62 eV higher.", "Holes, whose edge lies at the zone-boundary point k = (0.5, 0, 0): 7.16 mₑ at 16° from [011], 9.31 at 19° from [01−1] and 110 at 5° from the normal to the bc plane, with a harmonic mean of 11.7. Their density-of-states mass, that of one band with both spins which would hold as many carriers as all their valleys do, is 10.9 mₑ. At the edge's own wavevector, the next band of its spin lies 0.26 eV lower. Among the states within 0.1 eV of the edge, that vertical distance falls to about 0.01 eV. The other spin's edge lies at about the same level.", "The remaining notes are on the crystal's structure and ground state.", "The magnetic order is undecided, since the lowest states are too close to rank with confidence.", "The gap depends on the order: in r²SCAN+U and on the same k-points, another state, with opposed spins and no net moment, has a gap that is 0.05 eV wider."], "on_the_method": {"known_error": "We have no test on magnets or on bands as narrow as its electrons' and holes', whose masses depend strongly on the functional and the U, and whose real carriers often hop as small polarons."}}, "run_times": {"this_property": ["r²SCAN+U single point with band energies, 4 runs (31 atoms, 120 k-points, spin-polarised): from 47 s (bands at 76 k-points) to 79 s (bands at 320 k-points) on 16 vCPUs (AMD EPYC), summing to 4.0 min.", "BoltzTraP2, band interpolation and Boltzmann transport (31 atoms, 10 bands, 335 irreducible k-points): 6 s on 4 vCPUs (AMD EPYC).", "Together these used 64 vCPU-minutes."]}}